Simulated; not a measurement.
{"material": "amorphous Y₀.₈Ta₀.₂O₁.₇ on Si₃Ge", "family": "amorphous insulators on silicon, germanium and other cubic channels", "design": {"channel": "Si3Ge", "host": "Y", "guest": "Ta", "share": 0.2, "nitrogen": 0}, "what": "one cell of amorphous Y₀.₈Ta₀.₂O₁.₇", "formula": "Ta7Y29O61", "method": "Quenched from the melt with the learned potential PET-MAD, which also gave the vibrations, and relaxed with its cell in r²SCAN (our DFT code). The gap with vibrations is from one snapshot, so its difference from the gap at rest is noisy. A gap is at Γ. It passes over one filled level for every 20 anions, and up to as many empty ones that are spread over fewer than ten atoms. The optical permittivity is from r²SCAN in VASP.", "check_against_measurements": {"summary": "This method failed its check, against internal photoemission from one group on 12 channels and photoemission from seven groups on silicon. Between channels, a change in the insulator's conduction edge over the channel's valence edge was 0.68 eV off (root mean square), where 0.5 was allowed and predicting no change gives 0.70. A change of insulator was 0.69 eV off for electrons, against 0.64, and 0.87 for holes, against 0.92. Without silica, both were about twice as far off as predicting no change. Against internal photoemission, the conduction edges of insulators other than silica lay 0.5 eV too low on silicon, on average, and 0.5 eV too high on germanium. Barriers for holes were 0.7 eV too high on average, and Al₂O₃'s and HfO₂'s on silicon 0.9 to 2.3 eV too high. Nine of the alloy channels weren't compared, SiGe among them. The channel's gap, which the barrier for electrons subtracts, is unchecked, as are the density, the permittivity and the bonds.", "properties": {}}, "caveats": ["By our own rule, a cell is partly crystallised if its cations' strongest Bragg peak is over half a perfect crystal's. Glassy ones have 0.15 to 0.4 of it, and some lie between.", "The hybrid's gaps of these glasses can miss those of real films by about 2 eV either way. Silica's is 9.9 eV against a measured 8.9 (Afanas'ev and Stesmans, 2000)."], "quench_ps": 14.1, "partly_crystallised": true, "density_g_cm3": 5.835, "optical_permittivity_zz": 3.972, "gap_ev": {"r2scan": 4.262, "hse06": 5.299, "dielectric_dependent_pbe0": 6.068, "dielectric_dependent_pbe0_with_vibrations": 5.721}, "cations": {"Ta": {"anions_around": 6.286, "median_bond_angstrom": 2.002}, "Y": {"anions_around": 6.517, "median_bond_angstrom": 2.301}}, "largest_force_left_ev_angstrom": 0.023, "structure_from_learned_potential": {"lattice_angstrom": [[11.196, 0.0, 0.0], [0.0, 11.196, 0.0], [0.0, 0.0, 11.196]], "sites_fractional": [["O", 0.6454, 0.7014, 0.4199], ["O", 0.9285, 0.8044, 0.1219], ["O", 0.7158, 0.9522, 0.1334], ["O", 0.2598, 0.2774, 0.1827], ["Ta", 0.0257, 0.444, 0.4443], ["Y", 0.3187, 0.6184, 0.8214], ["O", 0.2326, 0.2283, 0.6496], ["Y", 0.7316, 0.6143, 0.7667], ["Y", 0.2751, 0.7063, 0.3223], ["O", 0.0011, 0.0151, 0.9778], ["O", 0.0657, 0.5405, 0.6029], ["Y", 0.5583, 0.1073, 0.5379], ["O", 0.6337, 0.9561, 0.4213], ["O", 0.05, 0.2259, 0.085], ["O", 0.6939, 0.2053, 0.4257], ["Ta", 0.0102, 0.61, 0.7535], ["Y", 0.4972, 0.6169, 0.5424], ["O", 0.9592, 0.3245, 0.558], ["Y", 0.049, 0.9139, 0.2778], ["Y", 0.7597, 0.3587, 0.5349], ["O", 0.412, 0.9929, 0.6461], ["O", 0.1813, 0.8028, 0.1764], ["Y", 0.0495, 0.1953, 0.678], ["O", 0.4526, 0.9852, 0.9092], ["Y", 0.0544, 0.8868, 0.822], ["Y", 0.3421, 0.8596, 0.0435], ["Y", 0.7603, 0.0584, 0.3114], ["O", 0.244, 0.2694, 0.942], ["Ta", 0.7908, 0.4815, 0.0107], ["O", 0.6564, 0.4723, 0.9013], ["O", 0.4107, 0.4678, 0.9347], ["O", 0.4711, 0.2132, 0.1351], ["O", 0.442, 0.4383, 0.162], ["Ta", 0.7793, 0.8135, 0.0489], ["Y", 0.549, 0.8261, 0.289], ["Y", 0.5724, 0.0786, 0.0386], ["Y", 0.2645, 0.451, 0.2619], ["O", 0.8859, 0.5516, 0.4484], ["Y", 0.5888, 0.314, 0.2723], ["O", 0.8765, 0.7007, 0.6555], ["O", 0.9381, 0.5444, 0.0656], ["Y", 0.2818, 0.8631, 0.5734], ["Y", 0.061, 0.3977, 0.9745], ["Y", 0.5116, 0.8562, 0.7719], ["Y", 0.0126, 0.7147, 0.5], ["O", 0.9309, 0.0232, 0.7197], ["O", 0.6932, 0.4726, 0.1479], ["O", 0.8956, 0.8515, 0.4112], ["O", 0.6633, 0.9696, 0.6753], ["O", 0.1737, 0.06, 0.3325], ["O", 0.6531, 0.4764, 0.6496], ["O", 0.4793, 0.2424, 0.6552], ["O", 0.1558, 0.8231, 0.4257], ["O", 0.8962, 0.503, 0.8163], ["O", 0.7392, 0.661, 0.9676], ["Y", 0.8652, 0.1493, 0.059], ["Ta", 0.1328, 0.1216, 0.9679], ["O", 0.406, 0.7906, 0.4354], ["O", 0.2102, 0.7784, 0.9216], ["Y", 0.3448, 0.1082, 0.2534], ["O", 0.1832, 0.512, 0.0957], ["O", 0.4614, 0.9683, 0.1795], ["O", 0.1724, 0.3458, 0.4142], ["O", 0.7049, 0.185, 0.1735], ["O", 0.3985, 0.4875, 0.6755], ["O", 0.4183, 0.7141, 0.1783], ["O", 0.4404, 0.2128, 0.4003], ["O", 0.9516, 0.3658, 0.3161], ["O", 0.7636, 0.8927, 0.8974], ["O", 0.6195, 0.7305, 0.6654], ["O", 0.4623, 0.7233, 0.9219], ["O", 0.3786, 0.7377, 0.6785], ["O", 0.033, 0.2372, 0.8563], ["O", 0.9754, 0.7238, 0.8812], ["O", 0.6747, 0.7241, 0.1697], ["O", 0.1152, 0.5776, 0.3631], ["Y", 0.3413, 0.3437, 0.5389], ["Y", 0.7381, 0.8252, 0.5375], ["O", 0.9381, 0.079, 0.2442], ["O", 0.4762, 0.2406, 0.9148], ["O", 0.2436, 0.0447, 0.0682], ["Y", 0.3599, 0.1336, 0.7782], ["O", 0.7462, 0.1956, 0.6751], ["Y", 0.5316, 0.385, 0.78], ["Y", 0.0851, 0.6826, 0.0495], ["Y", 0.0772, 0.2174, 0.2771], ["Ta", 0.7725, 0.0604, 0.7669], ["O", 0.6527, 0.4491, 0.3943], ["O", 0.1362, 0.5407, 0.8471], ["O", 0.7286, 0.1251, 0.9153], ["O", 0.858, 0.3329, 0.9961], ["Ta", 0.3798, 0.3252, 0.0353], ["O", 0.3679, 0.5253, 0.4161], ["O", 0.1808, 0.0451, 0.8146], ["Y", 0.53, 0.5975, 0.06], ["Y", 0.7537, 0.5852, 0.3086], ["O", 0.1115, 0.7713, 0.672]]}, "structure_after_r2scan": {"lattice_angstrom": [[11.27, 0.691, 0.223], [0.691, 11.14, 0.115], [0.223, 0.115, 10.974]], "sites_fractional": [["O", 0.6323, 0.6902, 0.3966], ["O", 0.9545, 0.8122, 0.1346], ["O", 0.7182, 0.9288, 0.1201], ["O", 0.2459, 0.2702, 0.2052], ["Ta", 0.0045, 0.4575, 0.4726], ["Y", 0.3009, 0.6454, 0.7869], ["O", 0.2278, 0.237, 0.6629], ["Y", 0.7391, 0.5836, 0.7475], ["Y", 0.3241, 0.7175, 0.3253], ["O", 0.003, 0.0236, 0.9974], ["O", 0.0607, 0.5359, 0.6165], ["Y", 0.5695, 0.1005, 0.5367], ["O", 0.6446, 0.944, 0.4052], ["O", 0.0386, 0.2365, 0.1001], ["O", 0.6918, 0.1888, 0.4012], ["Ta", 0.0083, 0.6268, 0.7694], ["Y", 0.5277, 0.5728, 0.5308], ["O", 0.9445, 0.3344, 0.5881], ["Y", 0.0686, 0.9127, 0.2751], ["Y", 0.7622, 0.3185, 0.5192], ["O", 0.4199, 0.0068, 0.6333], ["O", 0.2046, 0.7705, 0.1821], ["Y", 0.0512, 0.1954, 0.6934], ["O", 0.4563, 0.9789, 0.8959], ["Y", 0.0521, 0.8964, 0.8422], ["Y", 0.3518, 0.8593, 0.0324], ["Y", 0.7749, 0.0358, 0.2943], ["O", 0.2332, 0.2556, 0.9518], ["Ta", 0.7797, 0.5268, 0.0244], ["O", 0.6485, 0.4928, 0.9048], ["O", 0.3922, 0.4629, 0.933], ["O", 0.4586, 0.2119, 0.1409], ["O", 0.4194, 0.4369, 0.169], ["Ta", 0.8221, 0.8019, 0.0361], ["Y", 0.5805, 0.8306, 0.2513], ["Y", 0.5712, 0.0809, 0.0249], ["Y", 0.2433, 0.4515, 0.2849], ["O", 0.8689, 0.5916, 0.471], ["Y", 0.5761, 0.3083, 0.2673], ["O", 0.877, 0.7131, 0.6725], ["O", 0.9337, 0.5556, 0.0825], ["Y", 0.2872, 0.9256, 0.5285], ["Y", 0.0468, 0.4013, 0.973], ["Y", 0.502, 0.8462, 0.7442], ["Y", 0.0283, 0.7243, 0.5068], ["O", 0.9452, 0.03, 0.7107], ["O", 0.668, 0.4821, 0.1491], ["O", 0.9071, 0.8613, 0.4094], ["O", 0.6759, 0.9424, 0.6738], ["O", 0.1808, 0.0629, 0.3776], ["O", 0.6598, 0.4467, 0.6478], ["O", 0.4759, 0.243, 0.6618], ["O", 0.1704, 0.8149, 0.4306], ["O", 0.9081, 0.512, 0.8373], ["O", 0.7457, 0.686, 0.9316], ["Y", 0.8559, 0.1789, 0.0312], ["Ta", 0.1307, 0.1196, 0.9906], ["O", 0.3998, 0.8815, 0.3731], ["O", 0.2045, 0.7848, 0.9304], ["Y", 0.3523, 0.0952, 0.2685], ["O", 0.1938, 0.4742, 0.0915], ["O", 0.4691, 0.9701, 0.1487], ["O", 0.151, 0.3486, 0.4313], ["O", 0.6988, 0.1737, 0.1527], ["O", 0.4044, 0.4906, 0.6729], ["O", 0.4523, 0.7215, 0.1634], ["O", 0.4365, 0.218, 0.4056], ["O", 0.911, 0.3791, 0.3555], ["O", 0.8155, 0.9146, 0.8902], ["O", 0.6184, 0.704, 0.6443], ["O", 0.4438, 0.7159, 0.8947], ["O", 0.365, 0.7658, 0.6399], ["O", 0.0126, 0.2352, 0.8742], ["O", 0.9714, 0.7343, 0.9131], ["O", 0.7404, 0.6952, 0.1556], ["O", 0.0878, 0.5744, 0.3674], ["Y", 0.336, 0.3456, 0.5528], ["Y", 0.7407, 0.7959, 0.5169], ["O", 0.9499, 0.0835, 0.259], ["O", 0.4622, 0.2383, 0.9191], ["O", 0.2239, 0.0283, 0.1079], ["Y", 0.3591, 0.1374, 0.7868], ["O", 0.7293, 0.1652, 0.6431], ["Y", 0.5329, 0.3751, 0.7896], ["Y", 0.1045, 0.6688, 0.0593], ["Y", 0.0677, 0.2203, 0.2961], ["Ta", 0.7789, 0.0368, 0.7566], ["O", 0.639, 0.4392, 0.4014], ["O", 0.1402, 0.5494, 0.8609], ["O", 0.7227, 0.1401, 0.8879], ["O", 0.8467, 0.3669, 0.0095], ["Ta", 0.3511, 0.3309, 0.0474], ["O", 0.3632, 0.532, 0.4157], ["O", 0.1838, 0.0447, 0.8314], ["Y", 0.5003, 0.5709, 0.0398], ["Y", 0.7636, 0.5544, 0.3099], ["O", 0.1075, 0.7525, 0.699]]}, "run_times": ["r²SCAN and HSE06 on the channel's crystal in our DFT code (8 atoms): 120 s on 16 vCPUs (Intel Xeon).", "melt, quench and vibrations of the glass with PET-MAD, 6 runs (97 atoms): 1,615 to 3,636 s each on 4 vCPUs (AMD EPYC).", "r²SCAN relaxation of the glass in our DFT code, 6 runs (97 atoms): 122 to 611 s each on 16 vCPUs (AMD EPYC, Intel Xeon).", "levels of the glass in our DFT code, once with HSE06 and twice with dielectric-dependent PBE0, 6 runs (97 atoms): 213 to 469 s each on 16 vCPUs (AMD EPYC, Intel Xeon).", "melt and quench of the insulator on the channel with PET-MAD, 10 runs (212 atoms): 648 to 1,425 s each on 16 vCPUs (AMD EPYC, Intel Xeon).", "r²SCAN relaxation of the stack in our DFT code, 10 runs (212 atoms): 119 to 615 s each on 16 vCPUs (AMD EPYC, Intel Xeon)."]}